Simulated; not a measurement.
{"series": "CCHO* → CCO* + H*, on the clean faces of conductors", "what_changes": "the face", "about": "These values are gathered from the members' own records, and the series may have further members that aren't given here. A pair of members is compared in the methods that have both. The methods disagree on it if two put it in opposite orders, each by more than any stated margin, and it's otherwise too close to tell if one is within that margin. Signs are counted likewise. A percentage is null where the mean size is within the margin. Agreement between methods doesn't show that they're right.", "quantities": [{"quantity": "the reaction's energy, in eV", "methods_and_checks": ["Plane-wave PAW DFT. rev-vdW-DF2 made the structures and vibrations, from starts that learned potentials proposed, and r²SCAN+rVV10, optB88-vdW and RPBE are single points on those structures. optB88-vdW is close kin to rev-vdW-DF2, so their agreement shows little, and RPBE has no dispersion, so it binds large fragments too weakly. A star marks what is adsorbed. Each fragment is alone in its cell on a clean face, where a film that grows is crowded and rough. Energies are electronic, with no zero-point energy unless they say so. Against 9 binding energies of H, O and small molecules on Ru, Rh and Ir, derived from measurements, the mean absolute error was 0.33 eV (29% of the mean size) in rev-vdW-DF2, 0.49 (43%) in r²SCAN+rVV10, 0.33 (29%) in optB88-vdW and 0.29 (25%) in RPBE. In rev-vdW-DF2, all of them were too strong. RPBE's error is mostly that of NH₃ and two alkanes, which it binds too weakly or not at all. In rev-vdW-DF2, 7 differences between them of over 0.2 eV (0.61 on average) were 25% off, and 100% had the right sign. So rev-vdW-DF2 missed our pass mark (0.2 eV and 25%, with differences under 50% off and 85% right in sign). Trends between faces are barely tested. No measured case had a halogen, a precursor or a large ligand, or was on Mo or a compound."], "members": [{"member": "Ir(211)", "rev-vdW-DF2": -0.2, "r²SCAN+rVV10": -0.25, "optB88-vdW": -0.16, "RPBE": -0.36}, {"member": "Mo(111)", "rev-vdW-DF2": -0.27, "r²SCAN+rVV10": -0.35, "optB88-vdW": -0.18, "RPBE": -0.29}, {"member": "Mo(321)", "rev-vdW-DF2": -0.05, "r²SCAN+rVV10": -0.11, "optB88-vdW": -0.05, "RPBE": -0.1}, {"member": "Ru(10-11)", "rev-vdW-DF2": -0.3, "r²SCAN+rVV10": -0.29, "optB88-vdW": -0.33, "RPBE": -0.58}, {"member": "Ru(10-15)", "rev-vdW-DF2": 0.09, "r²SCAN+rVV10": 0.08, "optB88-vdW": 0.14, "RPBE": 0.01}], "agreement": {"margin": 0.05, "all methods but RPBE": {"on_each_member's_sign": {"agree": 4, "disagree": 0, "too_close_to_tell": 1}, "on_each_pair's_order": {"agree": 7, "disagree": 1, "too_close_to_tell": 2}}, "all methods": {"on_each_member's_sign": {"agree": 3, "disagree": 0, "too_close_to_tell": 2}, "on_each_pair's_order": {"agree": 7, "disagree": 2, "too_close_to_tell": 1}}, "r²SCAN+rVV10 against rev-vdW-DF2": {"on_each_member's_sign": {"agree": 4, "disagree": 0, "too_close_to_tell": 1}, "on_each_pair's_order": {"agree": 8, "disagree": 0, "too_close_to_tell": 2}, "mean_difference": -0.038, "mean_absolute_difference_as_percent_of_the_mean_size": 23.1, "mean_absolute_difference_in_changes_between_members_as_percent_of_their_mean_size": 23.0}, "optB88-vdW against rev-vdW-DF2": {"on_each_member's_sign": {"agree": 4, "disagree": 0, "too_close_to_tell": 1}, "on_each_pair's_order": {"agree": 8, "disagree": 0, "too_close_to_tell": 2}, "mean_difference": 0.03, "mean_absolute_difference_as_percent_of_the_mean_size": 23.1, "mean_absolute_difference_in_changes_between_members_as_percent_of_their_mean_size": 29.0}, "RPBE against rev-vdW-DF2": {"on_each_member's_sign": {"agree": 3, "disagree": 0, "too_close_to_tell": 2}, "on_each_pair's_order": {"agree": 8, "disagree": 1, "too_close_to_tell": 1}, "mean_difference": -0.118, "mean_absolute_difference_as_percent_of_the_mean_size": 64.8, "mean_absolute_difference_in_changes_between_members_as_percent_of_their_mean_size": 63.0}}}, {"quantity": "the barrier, as the rise from the reactants to the highest of them, the top and the products, in eV", "methods_and_checks": ["Plane-wave PAW DFT. rev-vdW-DF2 made the structures and vibrations, from starts that learned potentials proposed, and r²SCAN+rVV10, optB88-vdW and RPBE are single points on those structures. optB88-vdW is close kin to rev-vdW-DF2, so their agreement shows little, and RPBE has no dispersion, so it binds large fragments too weakly. A star marks what is adsorbed. Each fragment is alone in its cell on a clean face, where a film that grows is crowded and rough. Energies are electronic, with no zero-point energy unless they say so. Against 15 barriers of small molecules on Ru, Rh, Ir and NiAl, derived from measurements (three are those of functionals that match molecular beams, one of them RPBE), the mean absolute error was 0.41 eV (46% of the mean size) in rev-vdW-DF2, 0.50 (55%) in r²SCAN+rVV10, 0.35 (39%) in optB88-vdW and 0.16 (18%) in RPBE. On average rev-vdW-DF2 put the 7 from the gas 0.56 eV (77%) too low, the 5 splittings on the surface 0.29 eV (31%) too low and the 3 recombinations 0.28 eV (22%) too high. In rev-vdW-DF2, 29 differences between them of over 0.2 eV (0.87 on average) were 58% off, and 86% had the right sign. So rev-vdW-DF2 missed our pass mark (0.2 eV and 25%, with differences under 50% off and 85% right in sign). RPBE met it. Trends between faces are barely tested. No measured case had a halogen, a precursor or a large ligand, or was on Mo or a silicide."], "members": [{"member": "Ir(211)", "rev-vdW-DF2": 0.73, "r²SCAN+rVV10": 0.78, "optB88-vdW": 0.76, "RPBE": 0.59}, {"member": "Mo(111)", "rev-vdW-DF2": 0.6, "r²SCAN+rVV10": 0.56, "optB88-vdW": 0.71, "RPBE": 0.59}, {"member": "Mo(321)", "rev-vdW-DF2": 0.84, "r²SCAN+rVV10": 0.86, "optB88-vdW": 0.9, "RPBE": 0.84}, {"member": "Ru(10-11)", "rev-vdW-DF2": 0.63, "r²SCAN+rVV10": 0.71, "optB88-vdW": 0.61, "RPBE": 0.32}, {"member": "Ru(10-15)", "rev-vdW-DF2": 0.79, "r²SCAN+rVV10": 0.84, "optB88-vdW": 0.85, "RPBE": 0.73}], "agreement": {"margin": 0.05, "all methods but RPBE": {"on_each_member's_sign": {"agree": 5, "disagree": 0}, "on_each_pair's_order": {"agree": 7, "disagree": 1, "too_close_to_tell": 2}}, "all methods": {"on_each_member's_sign": {"agree": 5, "disagree": 0}, "on_each_pair's_order": {"agree": 7, "disagree": 1, "too_close_to_tell": 2}}, "r²SCAN+rVV10 against rev-vdW-DF2": {"on_each_member's_sign": {"agree": 5, "disagree": 0}, "on_each_pair's_order": {"agree": 8, "disagree": 0, "too_close_to_tell": 2}, "mean_difference": 0.032, "mean_absolute_difference_as_percent_of_the_mean_size": 6.7, "mean_absolute_difference_in_changes_between_members_as_percent_of_their_mean_size": 42.2}, "optB88-vdW against rev-vdW-DF2": {"on_each_member's_sign": {"agree": 5, "disagree": 0}, "on_each_pair's_order": {"agree": 7, "disagree": 0, "too_close_to_tell": 3}, "mean_difference": 0.048, "mean_absolute_difference_as_percent_of_the_mean_size": 7.8, "mean_absolute_difference_in_changes_between_members_as_percent_of_their_mean_size": 45.3}, "RPBE against rev-vdW-DF2": {"on_each_member's_sign": {"agree": 5, "disagree": 0}, "on_each_pair's_order": {"agree": 7, "disagree": 0, "too_close_to_tell": 3}, "mean_difference": -0.104, "mean_absolute_difference_as_percent_of_the_mean_size": 14.5, "mean_absolute_difference_in_changes_between_members_as_percent_of_their_mean_size": 117.2}}}]}